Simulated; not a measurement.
{"formula": "C9H11Cl3N2O5", "space_group": "P-1", "property": "refractive index and optical absorption", "method": {"name": "r²SCAN+rVV10 by independent particles, moved to HSE06's gap, without excitons, local fields, phonons or spin–orbit coupling", "program": "dft", "known_error": "In our tests on three crystals of molecules or rare-gas atoms the refractive index was 6 to 9% too high, partly because their relaxed cells are denser than the measured ones."}, "notes": ["Local fields, which are strong in a molecule or a molecular ion, would lower the index most along its bonds, and can halve the birefringence, though they hardly changed a carbonate's.", "The onsets rest on HSE06's gap, which is too narrow in such crystals, and leave out excitons, which lower a real edge and so take back much of that error, or reverse it. In our two tests, that gap lay 0.3 and 0.4 eV above the measured edge of absorption.", "Coordinates of k are in the reciprocal axes of the conventional cell.", "The remaining notes are on the crystal's structure and ground state.", "In a crystal of molecules, the gap in r²SCAN+rVV10 was typically 35 to 45% narrower than by G₀W₀ in our tests."], "structure": {"cell": {"a": 6.7, "b": 8.074, "c": 12.219, "alpha": 101.8, "beta": 94.19, "gamma": 96.4}, "sites": [["C", "2i", 0.0943, 0.1788, 0.1716], ["C", "2i", 0.2392, 0.0832, 0.5218], ["C", "2i", 0.2517, 0.2015, 0.0848], ["C", "2i", 0.2587, 0.2453, 0.5893], ["C", "2i", 0.2991, 0.9509, 0.5679], ["C", "2i", 0.337, 0.2775, 0.7019], ["C", "2i", 0.3462, 0.4508, 0.7755], ["C", "2i", 0.3818, 0.9772, 0.6784], ["C", "2i", 0.3993, 0.1407, 0.7434], ["H", "2i", 0.057, 0.6662, 0.0571], ["H", "2i", 0.1616, 0.5055, 0.0693], ["H", "2i", 0.179, 0.0582, 0.4347], ["H", "2i", 0.2136, 0.3504, 0.5547], ["H", "2i", 0.2183, 0.4542, 0.8264], ["H", "2i", 0.3363, 0.5468, 0.7251], ["H", "2i", 0.3838, 0.2219, 0.9149], ["H", "2i", 0.3798, 0.7446, 0.1251], ["H", "2i", 0.4304, 0.8729, 0.7121], ["H", "2i", 0.4813, 0.9419, 0.12], ["H", "2i", 0.5158, 0.5134, 0.1672], ["O", "2i", 0.1559, 0.6249, 0.1036], ["O", "2i", 0.2068, 0.2902, 0.0152], ["O", "2i", 0.2192, 0.7599, 0.3981], ["O", "2i", 0.3124, 0.6611, 0.5432], ["O", "2i", 0.4085, 0.1361, 0.094], ["N", "2i", 0.2756, 0.7787, 0.4982], ["N", "2i", 0.4837, 0.1708, 0.8598], ["Cl", "2i", 0.1068, 0.9857, 0.2182], ["Cl", "2i", 0.1568, 0.3564, 0.2875], ["Cl", "2i", 0.1557, 0.8234, 0.8882]], "relaxed_in": "r²SCAN+rVV10", "starting_structure": "a measured one from the Crystallography Open Database"}, "values": {"refractive_index_at_long_wavelengths": 1.74, "electronic_permittivity": 3.04, "refractive_index_at_589_nm": 1.79, "refractive_index_at_589_nm_by_polarisation": {"at 26° from a": 1.58, "at 30° from c": 1.86, "at 26° from b": 1.9}, "birefringence_at_long_wavelengths": 0.27, "birefringence_at_589_nm": 0.32, "abbe_number": 21, "onset_of_direct_absorption_at_1_per_μm_eV": 3.91, "onset_above_band_gap_eV": 0.07, "onset_of_direct_absorption_at_10_per_μm_eV": 4.0, "direct_absorption_at_589_nm_per_μm": 0, "efficiency_of_an_ideal_solar_cell_0.5_μm_thick_by_direct_absorption_percent": 0.1}, "ground_state": {"method": "r²SCAN+rVV10", "program": "dft", "energy_above_hull_meV_per_atom": 343, "magnetic_order": "none"}, "notes_on_the_results": {"notes": ["Every transition is moved up by 0.87 eV, which makes the least direct gap 3.83 eV, as in HSE06. That is also its band gap.", "The transition across r²SCAN+rVV10's least direct gap, at the zone-boundary point k = (0, 0.5, 0), is forbidden or nearly so: its Kane energy 2|p|²/m is under 0.01 eV. The first transition at that point whose mean Kane energy is 1 eV or more lies 2.00 eV higher.", "Some polarisation reaches 1 per μm at 3.87 eV, and at 4.29 eV all of them do, a spread of 0.42 eV. The first polarisation lies at 32° from b and the last at 16° from a, 82° apart.", "Up to 11 eV, the mean ε₂, smoothed by 0.1 eV, has 5 peaks, of which the lowest in energy and the most prominent are 2.3 at 4.3 eV, 2.5 at 6.9 eV, 1.3 at 8.1 eV and 1.7 at 9.2 eV.", "The remaining notes are on the crystal's structure and ground state.", "Its volume ends 7% smaller than in the measured structure from which it began. The calculation leaves out thermal and zero-point expansion."]}, "run_times": {"this_property": ["HSE06 single point with band energies (60 atoms, 18 k-points, bands at 6 k-points): 2.0 min on 32 vCPUs (Intel Xeon).", "r²SCAN+rVV10 single point with independent-particle optics (60 atoms, 36 k-points, 18-point k-mesh for the optics, 259 bands, k·p interpolation between the k-points): 47 s on 16 vCPUs (AMD EPYC).", "r²SCAN+rVV10 single point with independent-particle optics (60 atoms, 36 k-points, 1 k-point for the optics, 86 empty bands): 38 s on 16 vCPUs (AMD EPYC).", "Together these used 88 vCPU-minutes."]}}